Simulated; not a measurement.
{"subject": "3C-SiC with Ti on 3.12% of the C sites (1.5×10²¹ cm⁻³)", "series": ["Dopants on 3.12% of the C sites of 3C-SiC (1.5×10²¹ cm⁻³)", "Ti on C in 3C-SiC"], "host": {"name": "3C-SiC", "space_group": "F-43m", "conventional_vectors_ang": {"a": [4.357, 0.0, 0.0], "b": [0.0, 0.0, 4.357], "c": [0.0, -4.357, 0.0]}, "about": "Its lattice was relaxed beforehand in our DFT code, with r²SCAN.", "conduction_edge_at": "X", "valence_edge_at": "Γ"}, "cell": {"about": "One neutral dopant in a periodic cell with the undoped lattice, so the dopants form an ordered array, all of them substitutional, with no pairs, clusters or compensating defects. It doesn't show whether so much can be dissolved, or how much of it would be active in a real sample. In particular, one neutral dopant can't form a negative DX centre by taking another's electron.", "formula": "Si32C31Ti", "nearest_dopants_apart_ang": 8.7, "vectors_ang": [[8.713, 0.0, 0.0], [0.0, 8.713, 0.0], [0.0, 0.0, 8.713]]}, "structure": {"method": "r²SCAN in VASP 6.6.1 (our patched build), on a k-mesh of 3×3×3, through Γ, with our own optimiser. PBEsol first relaxed 6 starts with no symmetry in a cell of 64 atoms: the dopant on its site, with its neighbours moved out or in, with a bond broken in either of two ways, and shaken. r²SCAN then relaxed the lowest few there, each with the symmetry that it nearly had, and the best once more with no symmetry and a bond stretched. A form with less symmetry is taken only if it's lower by about 0.03 eV. In r²SCAN, a dopant whose valence differs from the replaced atom's began with a moment, and unless one is given lost it, or was lower without it. A hybrid's own relaxation, which wasn't run, might trap a carrier that this leaves free.", "site": "C site, beside 4 Si", "point_group": "3m", "keeps_the_site's_symmetry": false, "dopant's_move_ang": 1.12, "bonds_ang": ["Si 2.254", "Si 2.254", "Si 2.254", "C 2.285", "C 2.285", "C 2.285", "Si 2.720", "Si 2.720", "Si 2.720", "Si 2.736"], "the_replaced_atom's_bonds_ang": ["Si 1.887", "Si 1.887", "Si 1.887", "Si 1.887"], "atoms_near_the_dopant_ang": ["Ti 0.000 0.000 0.000", "Si -0.592 0.592 2.092", "Si -0.592 -2.092 -0.592", "Si 2.092 0.592 -0.592", "C 0.683 1.541 -1.541", "C -1.541 -0.683 -1.541", "C -1.541 1.541 0.683", "Si -0.432 0.432 -2.650", "Si -0.432 2.650 -0.432", "Si -2.650 0.432 -0.432", "Si 1.580 -1.580 1.580", "C 0.683 1.612 2.915", "C 0.683 -2.914 -1.612", "C 2.914 -0.683 -1.612", "C 2.914 1.612 0.683", "C -1.612 -0.683 2.915", "C -1.612 -2.914 0.683", "Si 1.745 2.639 1.745", "Si 1.745 -1.745 -2.639", "Si -2.639 -1.745 1.745", "C 0.652 -0.652 -3.718", "C 0.652 3.718 0.652", "C -3.718 -0.652 0.652", "C 2.794 -0.628 2.794", "C 2.794 -2.794 0.628", "C 0.628 -2.794 2.794", "Si 1.760 2.626 -2.626", "Si -2.626 2.626 1.760", "Si -2.626 -1.760 -2.626"], "other_forms": [{"energy_over_it_eV": 2.85, "site": "C site, beside 4 Si", "point_group": "-43m", "keeps_the_site's_symmetry": true, "dopant's_move_ang": 0.0, "bonds_ang": ["Si 2.296", "Si 2.296", "Si 2.296", "Si 2.296"]}]}, "lattice_strain": {"method": "r²SCAN in VASP 6.6.1 (our patched build): the doped cell's stress, less the undoped cell's and corrected for the plane waves' cutoff and the forces left on its atoms, over the host's stiffness. This is the strain that would free the cell, to first order, averaged over the dopant's orientations. It includes the free carriers' own effect. The bands below are at the undoped lattice, and the gap's further change is the undoped host's under this strain, in r²SCAN.", "known_error": "Against measured lattices, for 17 dopants in Si, Ge, diamond, GaAs, GaSb and two oxides, the median error in the strain over the dopants' density was 0.25 Å³, or 9%, with every sign right, which passed our check. In those oxides, Nb's in SrTiO₃ was 1% too large, and Sn's in In₂O₃ 37% too small. It has no layered host.", "mean_linear_strain_percent": 0.652, "linear_strain_over_the_dopants'_density_ang3": 4.31, "gap's_further_change_eV": 0.013}, "bands": {"method": "Each method is a self-consistent run in VASP 6.6.1 (our patched build) on the structure above, with a Gaussian smearing of 0.08 eV and no spin–orbit coupling. Our own script unfolds its orbitals by projecting them on the host's Bloch states. A doped cell's band edge is where most of the weight of the host's edge state has gone, so the dopant's own states may lie in the gap beyond it. Where the dopant splits degenerate states, an edge or valley is the mean of those that fold onto one k-point of the cell. Changes are from the same cell with no dopant, and an edge's own shift is against the mean potential at the cores of the host's atoms beyond the dopant's neighbours. A share on an atom is that of the weight within all the atoms' spheres. Carriers count as free where over half of their orbital (or 35%, if that gives a whole number of them) lies on the host's few states nearest the edge, or nearly all on its nearest dozen, and the edge itself holds some. Two filled orbitals that share one such state evenly count as one. The plane waves reach 430 eV, with the PAW files C_GW, Si_GW and Ti_sv. Levels are from the doped cell's valence edge, and their ranges are over the k-points that were run. The dopant's own are the states with over a quarter of their weight on it, within the energies that were looked at. For these levels, an edge that isn't well defined is taken as the undoped cell's, aligned by the potential at the cores, or, in a cell with no free carriers or partly filled band, as its lowest empty level, if that is higher.", "known_error": "For 11 isovalent dopants in tetrahedral hosts and In₂O₃, HSE06's change of gap, with the lattice free, always had the measured sign, and a median error of 0.02 eV, or 18% (15 to 34% in the meta-GGAs). It missed our check on the differences between one host's dopants. In our tests on F in ZnO and Al in Si, a cutoff of 620 eV with finer grids moved the meta-GGAs' change of gap, Fermi level and mass by at most 1%. For Al in 54 atoms of Si, a finer k-mesh moved HSE06's by 3%, 1% and under 1%. The array's shape matters. For 147 dopants in two shapes of cell, scaled to one concentration, r²SCAN's change of gap differed by a median of 0.012 eV (28% of it), and for one in ten by over 0.04 eV, or more than its own size.", "HSE06, a screened hybrid": {"k_mesh": "2×2×2, shifted off Γ", "spin": "It was run without spin.", "outcome": "It gives no free carriers.", "undoped_gap_eV": 2.223, "conduction_edge": {"note": "It isn't well defined, since the dopant spreads its weight over levels that lie well apart.", "split_between": [{"shift_eV": -1.154, "weight_percent": 7}, {"shift_eV": -0.796, "weight_percent": 18}, {"shift_eV": 0.171, "weight_percent": 56}, {"shift_eV": 0.912, "weight_percent": 9}]}, "valence_edge": {"shift_eV": -0.25, "weight_kept_percent": 76, "on_the_dopant_percent": 4.3, "split_between": [{"shift_eV": -0.25, "weight_percent": 76}, {"shift_eV": 1.07, "weight_percent": 13}]}, "gap_between_the_cell's_filled_and_empty_bands_at_the_k_points_run_eV": 0.541, "conduction_band_at_the_level_that_one_electron_for_each_dopant_would_reach": {"slope_over_the_undoped_band's": 0.71, "at_each_pair_of_k_points": [0.69, 0.72], "with_only_the_seven_nearest_put_down_to_the_array": 0.69, "with_the_array's_own_slowing": 0.57, "weight_kept_percent": 56, "on_the_dopant_percent": 20.0, "mostly_in_its_shell": "d", "on_the_replaced_atom_when_undoped_percent": 0.9}, "impurity_bands_in_the_gap": [{"range_at_its_few_k_points_eV": [1.08, 1.32], "on_the_dopant_percent": 44, "on_its_neighbours_percent": 23, "can_hold_electrons": 2}, {"range_at_its_few_k_points_eV": [1.31, 1.42], "on_the_dopant_percent": 45, "on_its_neighbours_percent": 21, "can_hold_electrons": 2}, {"range_at_its_few_k_points_eV": [1.68, 2.1], "on_the_dopant_percent": 43, "on_its_neighbours_percent": 23, "can_hold_electrons": 2}], "dopant's_own_levels": [{"shell": "d", "lies": "in the gap", "mean_eV": 1.27, "range_eV": [1.08, 1.42], "filled_percent": 100, "on_the_dopant_percent": 45}, {"shell": "d", "lies": "in the gap", "mean_eV": 2.1, "range_eV": [2.1, 2.1], "filled_percent": 100, "on_the_dopant_percent": 44}, {"shell": "d", "lies": "in the conduction band", "mean_eV": 4.15, "range_eV": [4.0, 4.29], "filled_percent": 0, "on_the_dopant_percent": 44}], "energies_looked_at_eV": [-1.1, 6.1], "notes": ["Its k-mesh is too coarse to give a wide band's mean level or filling, and may part one such band into several entries."]}, "r²SCAN, a meta-GGA": {"k_mesh": "6×6×6, shifted off Γ", "spin": "It was run without spin.", "outcome": "It gives no free carriers.", "undoped_gap_eV": 1.72, "conduction_edge": {"note": "It isn't well defined, since the dopant spreads its weight over levels that lie well apart.", "split_between": [{"shift_eV": -0.747, "weight_percent": 12}, {"shift_eV": -0.509, "weight_percent": 20}, {"shift_eV": 0.202, "weight_percent": 50}]}, "valence_edge": {"shift_eV": -0.242, "weight_kept_percent": 75, "on_the_dopant_percent": 4.4, "split_between": [{"shift_eV": -0.242, "weight_percent": 75}, {"shift_eV": 0.973, "weight_percent": 12}]}, "gap_between_the_cell's_filled_and_empty_bands_at_the_k_points_run_eV": 0.164, "impurity_bands_in_the_gap": [{"mean_eV": 1.19, "range_eV": [1.02, 1.34], "filled_percent": 100, "on_the_dopant_percent": 45, "on_its_neighbours_percent": 22, "can_hold_electrons": 4}, {"mean_eV": 1.86, "range_eV": [1.45, 2.0], "filled_percent": 100, "on_the_dopant_percent": 43, "on_its_neighbours_percent": 22, "can_hold_electrons": 2}], "dopant's_own_levels": [{"shell": "d", "lies": "in the gap", "mean_eV": 1.41, "range_eV": [1.02, 2.0], "filled_percent": 100, "on_the_dopant_percent": 44}, {"shell": "d", "lies": "in the conduction band", "mean_eV": 3.2, "range_eV": [2.51, 4.33], "filled_percent": 0, "on_the_dopant_percent": 42}], "energies_looked_at_eV": [-1.0, 5.0]}, "TASK, a meta-GGA made for band gaps": {"k_mesh": "6×6×6, shifted off Γ", "spin": "It was run without spin.", "outcome": "It gives no free carriers.", "undoped_gap_eV": 1.99, "conduction_edge": {"note": "It isn't well defined, since the dopant spreads its weight over levels that lie well apart.", "split_between": [{"shift_eV": -0.942, "weight_percent": 10}, {"shift_eV": -0.647, "weight_percent": 20}, {"shift_eV": 0.193, "weight_percent": 53}, {"shift_eV": 0.961, "weight_percent": 7}]}, "valence_edge": {"shift_eV": -0.254, "weight_kept_percent": 76, "on_the_dopant_percent": 4.4, "split_between": [{"shift_eV": -0.254, "weight_percent": 76}, {"shift_eV": 1.048, "weight_percent": 13}]}, "gap_between_the_cell's_filled_and_empty_bands_at_the_k_points_run_eV": 0.243, "impurity_bands_in_the_gap": [{"mean_eV": 1.27, "range_eV": [1.08, 1.42], "filled_percent": 100, "on_the_dopant_percent": 45, "on_its_neighbours_percent": 22, "can_hold_electrons": 4}, {"mean_eV": 2.04, "range_eV": [1.6, 2.19], "filled_percent": 100, "on_the_dopant_percent": 44, "on_its_neighbours_percent": 22, "can_hold_electrons": 2}], "dopant's_own_levels": [{"shell": "d", "lies": "in the gap", "mean_eV": 1.52, "range_eV": [1.08, 2.19], "filled_percent": 100, "on_the_dopant_percent": 45}, {"shell": "d", "lies": "in the conduction band", "mean_eV": 3.79, "range_eV": [2.83, 5.86], "filled_percent": 0, "on_the_dopant_percent": 40}], "energies_looked_at_eV": [-1.1, 5.5]}, "LAK, a meta-GGA made for gaps and bonding": {"k_mesh": "6×6×6, shifted off Γ", "spin": "It was run without spin.", "outcome": "It gives no free carriers.", "undoped_gap_eV": 2.134, "conduction_edge": {"note": "It isn't well defined, since the dopant spreads its weight over levels that lie well apart.", "split_between": [{"shift_eV": -1.055, "weight_percent": 8}, {"shift_eV": -0.728, "weight_percent": 19}, {"shift_eV": 0.139, "weight_percent": 54}, {"shift_eV": 0.798, "weight_percent": 8}]}, "valence_edge": {"shift_eV": -0.232, "weight_kept_percent": 76, "on_the_dopant_percent": 4.1, "split_between": [{"shift_eV": -0.232, "weight_percent": 76}, {"shift_eV": 1.079, "weight_percent": 12}]}, "gap_between_the_cell's_filled_and_empty_bands_at_the_k_points_run_eV": 0.349, "impurity_bands_in_the_gap": [{"mean_eV": 1.27, "range_eV": [1.09, 1.41], "filled_percent": 100, "on_the_dopant_percent": 45, "on_its_neighbours_percent": 22, "can_hold_electrons": 4}, {"mean_eV": 2.02, "range_eV": [1.64, 2.15], "filled_percent": 100, "on_the_dopant_percent": 43, "on_its_neighbours_percent": 23, "can_hold_electrons": 2}], "dopant's_own_levels": [{"shell": "d", "lies": "in the gap", "mean_eV": 1.27, "range_eV": [1.09, 1.41], "filled_percent": 100, "on_the_dopant_percent": 45}, {"shell": "d", "lies": "in the gap", "mean_eV": 2.03, "range_eV": [1.66, 2.15], "filled_percent": 100, "on_the_dopant_percent": 44}, {"shell": "d", "lies": "in the conduction band", "mean_eV": 3.56, "range_eV": [2.84, 5.19], "filled_percent": 0, "on_the_dopant_percent": 42}], "energies_looked_at_eV": [-1.1, 5.3]}, "agreement": "The methods agree on the number of free carriers."}, "run_times": ["PBEsol relaxation of a doped cell in VASP, 6 runs (64 atoms): 280 to 528 s each on 8 vCPUs (AMD EPYC, Intel Xeon).", "r²SCAN relaxation of a doped cell in VASP, 2 runs (64 atoms): 475 to 1,120 s each on 16 vCPUs (AMD EPYC, Intel Xeon).", "r²SCAN relaxation of a doped cell in VASP (64 atoms): 594 s on 8 vCPUs (AMD EPYC).", "r²SCAN stress of the doped cell in VASP (64 atoms): 925 s on 16 vCPUs (AMD EPYC).", "r²SCAN stress of the undoped cell in VASP (64 atoms): 583 s on 8 vCPUs (AMD EPYC).", "r²SCAN bands of the doped cell in VASP (64 atoms): 434 s on 32 vCPUs (AMD EPYC).", "r²SCAN bands of the undoped cell in VASP (64 atoms): 309 s on 32 vCPUs (AMD EPYC).", "TASK bands of the doped cell in VASP (64 atoms): 422 s on 32 vCPUs (Intel Xeon).", "TASK bands of the undoped cell in VASP (64 atoms): 179 s on 32 vCPUs (AMD EPYC).", "LAK bands of the doped cell in VASP (64 atoms): 447 s on 32 vCPUs (Intel Xeon).", "LAK bands of the undoped cell in VASP (64 atoms): 204 s on 32 vCPUs (AMD EPYC).", "HSE06 bands of the doped cell in VASP (64 atoms): 690 s on 32 vCPUs (Intel Xeon).", "HSE06 bands of the undoped cell in VASP (64 atoms): 603 s on 32 vCPUs (AMD EPYC)."]}